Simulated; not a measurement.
{"reaction": "Sr(C5Me5)2 + NH3 → Sr(C5Me5)(NH2) + C5Me5H", "what": "Exchange of C5Me5 in bis(pentamethylcyclopentadienyl)strontium with NH3, in the gas", "ligands": {"C5Me5": "pentamethylcyclopentadienyl", "NH2": "amido"}, "about": "Each species is calculated as one uncharged molecule in vacuum, in its lowest form found, whatever its form in a real solid, liquid or vapour. Molecules are chosen to fill series, and some have never been made.", "series": ["Exchange of C5Me5 in Sr(C5Me5)2 with a co-reactant, in the gas"], "method": {"program": "The DFT code, in Gaussian basis sets, with all electrons and scalar relativity (X2C).", "structures": "Shapes, conformers and spins were searched with the learned potential OrbMol-v2. The lowest few of each spin were then relaxed in PBE0-D3(BJ), which also gave the harmonic vibrations. That used x2c-TZVPPall on C and H, and the energies' basis on other atoms.", "energies": "Single points on those structures, each with a search for lower electronic states, in x2c-TZVPPall (quadruple zeta from K on) with added diffuse functions, and with no counterpoise correction. Open shells are unrestricted, and so is a singlet where that lowers it. Each species has the spin that is lowest in ωB97M-V, which is the main method. ωB97M(2) is a double hybrid.", "thermal_terms": "An ideal gas at 1 bar, of rigid rotors with PBE0-D3(BJ)'s unscaled harmonic vibrations. The entropy of modes under about 100 cm⁻¹ is damped by Grimme's formula. Only one conformer counts, so entropies and free energies of floppy molecules are rough. All the methods share these terms, and the spin–orbit shift.", "charges_and_bond_orders": "Intrinsic charges and spin populations come from the DFT code's own form of intrinsic atomic orbitals, and bond orders are Wiberg–Mayer indices in similar orbitals.", "spin_orbit_coupling": "Its shift is that of self-consistent two-component PBE0, in a triple-zeta basis with spin–orbit core potentials on heavy atoms. A light degenerate radical has its first-order lowering instead, and a free F, Cl or Br atom has its hydride's shift plus that lowering (an atom's from the DFT code's built-in PBE atom)."}, "check_against_measurements": "This reaction counts as unchecked, as the check had too few cases like it. On 30 measured exchange enthalpies (nearly all the mean, per ligand, of replacing all of a centre's halides, methyls or hydrides with HF or water), ωB97M-V is off by a mean of 5 kJ/mol (11%), and passes the marks that were set beforehand.", "check_of_the_search": "Of 139 random reactions that were searched again, with 2.5 times the effort and other random starts, 0 of 263 species and 2 of 32 saddles came out over 4 kJ/mol lower. The largest fall in a barrier was 41 kJ/mol (13%). The reaction enthalpies moved by a mean of 0.1 kJ/mol (0.04%). That leaves out 1 whose repeat hadn't ended.", "products_less_reactants": {"enthalpy_at_298_K_kJ_per_mol": {"ωB97M-V": 130.0, "PBE0-D3(BJ)": 135.4, "r²SCAN-D4": 128.8, "ωB97M(2)": 133.6}, "agreement": "The 4 values agree on its sign. They span 7 kJ/mol, or 5% of ωB97M-V's.", "its_parts_kJ_per_mol": {"ωB97M-V electronic energy": 134.0, "spin–orbit shift": 0.0, "PBE0-D3(BJ) zero-point energy": -0.8, "heating to 298 K": -3.2}, "PBE0-D3(BJ)_entropy_at_298_K_J_per_mol_K": 59, "ωB97M-V_Gibbs_energy_at_1_bar_kJ_per_mol": {"298 K": 112, "500 K": 98, "700 K": 83}, "D3(BJ)_dispersion's_part_of_PBE0's_value_kJ_per_mol": 20.1}, "barrier": {"path": "One step, in the reactant's spin, in which one molecule of the co-reactant binds to the centre, and passes a hydrogen to the leaving ligand's donor atom. No other mechanism was searched, and one may be faster. Any complex of the two reactants isn't calculated here. Where a Lewis acid meets a base such as NH3 or H2O, the barrier from their complex can be higher by 100 kJ/mol or more.", "search": "It's the lowest found in 24 tries with the learned potential OrbMol-v2, refined in PBE0-D3(BJ). Only the potential's own saddle, which lies close by, was followed downhill to both sides.", "check_against_measurements": "This kind of step is unchecked, as the check had no such case. A check on 9 measured activation energies (of β-hydride elimination from alkyls of B, Al and Ga, and of the decay of SiH4, Si2H6 and GeH4) missed its marks, as only 5 gave a saddle in PBE0. With ωB97M-V added for such saddles, 9 of the same cases give one, and ωB97M-V is off by a mean of 10 kJ/mol (6.3%), and most on Si2H6, whose saddle lies under its products. Its changes between like molecules are 83% off, and too few are clear for a verdict.", "notes": ["In enthalpy the saddle lies below the separate products, so parting those takes more than this barrier."], "from_the_separate_reactants_to_the_saddle_without_tunnelling": {"enthalpy_at_298_K_kJ_per_mol": {"ωB97M-V": 63.3, "PBE0-D3(BJ)": 57.4, "r²SCAN-D4": 44.5, "ωB97M(2)": 62.8}, "agreement": "The 4 values agree on its sign. They span 19 kJ/mol, or 30% of ωB97M-V's.", "its_parts_kJ_per_mol": {"ωB97M-V electronic energy": 71.9, "spin–orbit shift": 0.0, "PBE0-D3(BJ) zero-point energy": -4.4, "heating to 298 K": -4.2}, "PBE0-D3(BJ)_entropy_at_298_K_J_per_mol_K": -153, "ωB97M-V_Gibbs_energy_at_1_bar_kJ_per_mol": {"298 K": 109, "500 K": 140, "700 K": 170}, "D3(BJ)_dispersion's_part_of_PBE0's_value_kJ_per_mol": -14.3}, "saddle_in_PBE0-D3(BJ)": {"imaginary_wavenumber_cm⁻¹": 303, "breaking": [{"bond": "N–H", "length_Å": 1.63, "order": 0.28}, {"bond": "Sr–C", "length_Å": 2.946, "order": 0.0}], "forming": [{"bond": "C–H", "length_Å": 1.237, "order": 0.6}, {"bond": "Sr–N", "length_Å": 2.43, "order": 0.23}], "moving_hydrogen's_intrinsic_charge_e": 0.18, "centre's_intrinsic_charge_e": 1.88, "atoms_Å": "Sr 0.000 0.000 0.000; C 1.011 -2.896 3.083; C 0.521 -1.630 2.399; C 1.262 -0.379 2.650; C 2.748 -0.308 2.653; C 0.368 0.634 2.868; C 0.656 2.064 3.175; C -0.982 0.087 2.800; C -2.210 0.912 2.997; C -0.896 -1.258 2.557; C -2.003 -2.248 2.452; H 0.938 -2.818 4.171; H 0.428 -3.759 2.759; H 2.052 -3.096 2.822; H 3.111 0.719 2.646; H 3.165 -0.799 3.538; H 3.174 -0.824 1.787; H 0.399 2.297 4.213; H 0.074 2.744 2.549; H 1.709 2.305 3.037; H -2.255 1.308 4.015; H -2.236 1.778 2.329; H -3.118 0.334 2.830; H -1.895 -2.877 1.563; H -2.982 -1.771 2.411; H -2.005 -2.926 3.311; C 2.128 3.072 -0.256; C 1.023 2.382 -0.990; C -0.362 2.642 -0.864; C -1.001 3.686 -0.006; C -1.047 1.830 -1.800; C -2.521 1.857 -2.049; C -0.085 1.078 -2.516; C -0.350 0.125 -3.636; C 1.193 1.414 -2.011; C 2.495 0.878 -2.512; H 1.788 3.497 0.690; H 2.553 3.896 -0.840; H 2.958 2.396 -0.027; H -1.290 4.566 -0.590; H -0.326 4.039 0.776; H -1.913 3.331 0.484; H -3.090 2.031 -1.131; H -2.883 0.922 -2.485; H -2.804 2.655 -2.744; H 0.273 -0.771 -3.568; H -1.391 -0.206 -3.649; H -0.151 0.580 -4.612; H 2.862 1.438 -3.380; H 3.278 0.932 -1.752; H 2.412 -0.166 -2.824; N 0.726 -2.288 -0.378; H 0.688 -1.959 1.218; H 0.203 -3.155 -0.449; H 1.649 -2.523 -0.728"}}, "rates": {"method": "Transition-state theory for this one path, with no tunnelling or recrossing, for a free precursor molecule in 100 Pa of the co-reactant. It's capped where the step or its reverse would outrun the collisions of hard spheres 5 Å across. Where the two bind by over about 90 kJ/mol, most of the precursor can be held as their complex, and reacts more slowly than this. It's the forward rate alone, in the high-pressure limit, so a small molecule at a reactor's pressure can be far slower, and a surface far faster. The rates aren't checked against measurements, and an error of 10 kJ/mol changes one 8-fold at 300 °C. The methods share their entropies, whose error can be tenfold too, and isn't in the spread.", "200 °C": {"log10_of_the_rate_per_s": {"ωB97M-V": -5.0, "PBE0-D3(BJ)": -5.0, "r²SCAN-D4": -4.3, "ωB97M(2)": -4.9}, "spread_across_methods_in_powers_of_ten": 0.7, "in_ωB97M-V": {"set_by": "the saddle", "ΔH_kJ_per_mol": 64, "log10_of_the_prefactor_of_exp(−ΔH/RT)_per_s": 2.1}}, "300 °C": {"log10_of_the_rate_per_s": {"ωB97M-V": -3.7, "PBE0-D3(BJ)": -3.1, "r²SCAN-D4": -2.0, "ωB97M(2)": -3.6}, "spread_across_methods_in_powers_of_ten": 1.7, "in_ωB97M-V": {"set_by": "the saddle", "ΔH_kJ_per_mol": 65, "log10_of_the_prefactor_of_exp(−ΔH/RT)_per_s": 2.2}}, "400 °C": {"log10_of_the_rate_per_s": {"ωB97M-V": -2.7, "PBE0-D3(BJ)": -2.3, "r²SCAN-D4": -1.3, "ωB97M(2)": -2.7}, "spread_across_methods_in_powers_of_ten": 1.5, "in_ωB97M-V": {"set_by": "the saddle", "ΔH_kJ_per_mol": 66, "log10_of_the_prefactor_of_exp(−ΔH/RT)_per_s": 2.4}}}, "species": [{"species": "Sr(C5Me5)2", "name": "bis(pentamethylcyclopentadienyl)strontium", "formula": "C20H30Sr", "spin": "singlet", "starts_relaxed": {"by the learned potential": 32, "by DFT, until clearly higher": 2}, "in_PBE0-D3(BJ)": {"bonds_to_the_centre": [{"ligand": "C5Me5", "count": 2, "binds": "by 5 of its 5 possible donor atoms", "distances_Å": {"Sr–C": [2.748, 2.748, 2.75, 2.752, 2.753]}, "sum_of_those_bonds'_orders": 0.31, "ligand's_intrinsic_charge_e": -0.96}], "angles_degrees": {"C5Me5–Sr–C5Me5": [149]}, "centre's_charge_e": {"intrinsic": 1.92, "Bader": 1.49}, "dipole_moment_D": 2.3, "highest_filled_level_eV": -5.14, "orbital_gap_eV": 4.13, "zero_point_energy_kJ_per_mol": 1156.8, "entropy_at_298_K_J_per_mol_K": 752, "strongest_harmonic_infrared_bands_[cm⁻¹,km/mol]": [[317, 160], [1473, 98], [3021, 590], [3073, 163], [3098, 143]], "atoms_Å": "Sr 0.000 0.000 0.000; C 1.469 -2.854 1.866; C 0.759 -1.565 2.132; C 1.376 -0.311 2.358; C 2.848 -0.048 2.375; C 0.359 0.630 2.650; C 0.568 2.057 3.041; C -0.886 -0.042 2.603; C -2.217 0.562 2.917; C -0.639 -1.399 2.283; C -1.665 -2.485 2.207; H 1.733 -3.373 2.794; H 0.859 -3.550 1.285; H 2.404 -2.704 1.319; H 3.079 0.989 2.124; H 3.284 -0.241 3.361; H 3.388 -0.682 1.667; H 0.665 2.169 4.127; H -0.265 2.694 2.733; H 1.476 2.473 2.600; H -2.446 0.511 3.987; H -2.265 1.618 2.638; H -3.034 0.050 2.400; H -1.373 -3.283 1.519; H -2.639 -2.110 1.880; H -1.828 -2.961 3.181; C 2.540 2.659 -0.549; C 1.388 2.016 -1.251; C 0.044 2.460 -1.227; C -0.475 3.648 -0.483; C -0.706 1.634 -2.099; C -2.154 1.799 -2.432; C 0.175 0.678 -2.662; C -0.180 -0.341 -3.698; C 1.469 0.915 -2.138; C 2.720 0.186 -2.514; H 2.229 3.155 0.373; H 3.018 3.422 -1.172; H 3.316 1.937 -0.285; H -0.431 4.559 -1.090; H 0.100 3.844 0.424; H -1.520 3.524 -0.185; H -2.725 2.207 -1.593; H -2.623 0.853 -2.718; H -2.304 2.485 -3.272; H 0.456 -1.228 -3.639; H -1.218 -0.675 -3.610; H -0.067 0.053 -4.714; H 3.231 0.661 -3.358; H 3.440 0.156 -1.692; H 2.521 -0.847 -2.812"}}, {"species": "NH3", "name": "ammonia", "formula": "H3N", "smiles": "N", "spin": "singlet"}, {"species": "Sr(C5Me5)(NH2)", "name": "amido(pentamethylcyclopentadienyl)strontium", "formula": "C10H17NSr", "spin": "singlet", "starts_relaxed": {"by the learned potential": 32, "by DFT, until clearly higher": 2}, "in_PBE0-D3(BJ)": {"bonds_to_the_centre": [{"ligand": "C5Me5", "count": 1, "binds": "by 5 of its 5 possible donor atoms", "distances_Å": {"Sr–C": [2.767, 2.767, 2.767, 2.768, 2.769]}, "sum_of_those_bonds'_orders": 0.29, "ligand's_intrinsic_charge_e": -0.97}, {"ligand": "NH2", "count": 1, "distances_Å": {"Sr–N": 2.319}, "bond_order": 0.4, "relaxed_force_constant_N_per_m": 154, "ligand's_intrinsic_charge_e": -0.94}], "angles_degrees": {"C5Me5–Sr–N": [180]}, "centre's_charge_e": {"intrinsic": 1.9, "Bader": 1.57}, "dipole_moment_D": 0.82, "highest_filled_level_eV": -5.16, "orbital_gap_eV": 4.04, "zero_point_energy_kJ_per_mol": 637.1, "entropy_at_298_K_J_per_mol_K": 566, "strongest_harmonic_infrared_bands_[cm⁻¹,km/mol]": [[441, 196], [463, 115], [3022, 294], [3075, 95], [3102, 120]], "atoms_Å": "Sr 0.000 0.000 0.000; C 2.784 -2.462 0.357; C 2.574 -1.012 0.058; C 2.441 -0.440 -1.230; C 2.483 -1.181 -2.528; C 2.358 0.966 -1.077; C 2.301 1.968 -2.186; C 2.445 1.263 0.305; C 2.491 2.631 0.907; C 2.576 0.040 1.007; C 2.788 -0.108 2.480; H 3.847 -2.728 0.355; H 2.398 -2.741 1.341; H 2.301 -3.109 -0.379; H 1.919 -0.671 -3.313; H 3.508 -1.288 -2.901; H 2.078 -2.192 -2.440; H 3.302 2.270 -2.512; H 1.782 2.883 -1.890; H 1.793 1.575 -3.071; H 3.515 3.017 0.959; H 1.916 3.357 0.327; H 2.102 2.646 1.928; H 2.393 -1.054 2.862; H 2.315 0.696 3.048; H 3.852 -0.089 2.741; N -2.307 -0.155 0.179; H -3.016 0.298 -0.390; H -2.853 -0.692 0.846"}}, {"species": "C5Me5H", "name": "pentamethylcyclopentadiene", "formula": "C10H16", "smiles": "CC1=C(C)C(C)C(C)=C1C", "spin": "singlet"}], "run_times": ["search over shapes, conformers and spins, with the learned potential OrbMol-v2, 4 runs (4 to 51 atoms): 11 to 327 s each on 4 vCPUs (AMD EPYC).", "PBE0-D3(BJ) relaxations and vibrations, in the DFT code (51 atoms): 697 s on 32 vCPUs (AMD EPYC).", "single points in four functionals, with PBE0's charges and bond orders, in the DFT code, 2 runs (51 to 55 atoms): 296 to 608 s each on 32 vCPUs (AMD EPYC, Intel Xeon).", "PBE0-D3(BJ) relaxations and vibrations, in the DFT code (4 atoms): 7 s on 4 vCPUs (AMD EPYC).", "single points in four functionals, with PBE0's charges and bond orders, in the DFT code (4 atoms): 15 s on 4 vCPUs (AMD EPYC).", "PBE0-D3(BJ) relaxations and vibrations, in the DFT code (29 atoms): 353 s on 16 vCPUs (AMD EPYC).", "single points in four functionals, with PBE0's charges and bond orders, in the DFT code (29 atoms): 195 s on 16 vCPUs (AMD EPYC).", "PBE0-D3(BJ) relaxations and vibrations, in the DFT code (26 atoms): 76 s on 8 vCPUs (AMD EPYC).", "single points in four functionals, with PBE0's charges and bond orders, in the DFT code (26 atoms): 93 s on 8 vCPUs (AMD EPYC).", "PBE0 single points without and with spin–orbit coupling, in the DFT code, 2 runs (51 to 55 atoms): 73 to 74 s each on 16 vCPUs (AMD EPYC).", "PBE0 single points without and with spin–orbit coupling, in the DFT code (4 atoms): 3 s on 4 vCPUs (AMD EPYC).", "PBE0 single points without and with spin–orbit coupling, in the DFT code, 2 runs (26 to 29 atoms): 14 to 31 s each on 8 vCPUs (AMD EPYC).", "search for the saddle point, with the learned potential OrbMol-v2 (55 atoms): 2,915 s on 4 vCPUs (AMD EPYC).", "PBE0-D3(BJ) saddle search and vibrations, in the DFT code (55 atoms): 714 s on 32 vCPUs (AMD EPYC)."]}